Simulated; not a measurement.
{"formula": "Ta2Rh9Cu", "space_group": "P4/mmm", "property": "relaxed structure and formation energy", "method": {"name": "r²SCAN", "program": "dft", "known_error": "On alloys and other crystals with few anions or none in our tests, it missed measured formation enthalpies by 0.05 eV per atom and volumes by 1.5% on average. Its competing phases and elements may have used any of our builds. Put on one zero, their energies agreed within 0.13 meV per atom in nine of ten, but about one magnetic run in fifty ended in another state."}, "notes": ["A learned potential took the relaxation's first steps, and DFT finished it. No distortion of lower symmetry was looked for, except any that an order of spins or orbitals brings, so the crystal may be unstable against one.", "The values with spin–orbit coupling rest on a further run, with no atom moved. All the others leave it out.", "The hull is built from a list of measured and predicted phases of these elements, in the same method. Most of those were relaxed by a learned potential and then loosely by DFT, which in a few left the potential's cell as it was.", "In our tests the cohesive energies of 22 transition metals missed by 0.4 eV per atom on average, and a compound carries its elements' errors in proportion.", "The states at the Fermi level are averaged over about 0.1 eV.", "A label such as Rh1 counts that element's sites, in the structure's order.", "The formation energy is relative to bcc Ta, fcc Rh and fcc Cu.", "Our list of phases has no other structure of this formula, so none was compared."], "values": {"formation_energy_eV_per_atom": -0.406, "energy_above_hull_meV_per_atom": 27, "cohesive_energy_eV_per_atom": 6.14, "band_gap_eV": 0.0, "states_at_fermi_level_per_eV_per_atom": 0.86, "unenhanced_sommerfeld_coefficient_mJ_per_K2_per_mol_of_atoms": 2.03, "density_g_per_cm3": 13.27, "volume_Å3_per_atom": 14.09, "magnetic_order": "none", "formation_energy_with_spin_orbit_eV_per_atom": -0.405, "band_gap_with_spin_orbit_eV": 0.0, "states_at_fermi_level_with_spin_orbit_per_eV_per_atom": 0.86, "dimensions_of_bonding": 3, "is_polar": false, "nearest_neighbours_Å": {"Ta–Rh": 2.68, "Rh–Cu": 2.69, "Rh–Rh": 2.69}, "neighbours": {"Ta": "12 Rh (4 at 2.68, 4 at 2.72 and 4 at 2.75 Å) [cuboctahedron]", "Rh1": "8 Rh at 2.69 Å and 4 Cu at 2.72 Å [cuboctahedron]", "Rh2": "8 Rh (4 at 2.71 and 4 at 2.72 Å) and 4 Ta at 2.75 Å [cuboctahedron]", "Rh3": "8 Rh (4 at 2.71 and 4 at 2.72 Å) and 4 Ta at 2.72 Å [cuboctahedron]", "Rh4": "2 Ta at 2.68 Å, 8 Rh (2 at 2.69 and 6 at 2.72 Å) and 2 Cu at 2.69 Å [cuboctahedron]", "Cu": "12 Rh (8 at 2.69 and 4 at 2.72 Å) [cuboctahedron]"}, "shortest_distances_of_other_pairs_Å": {"Ta–Cu": 3.75, "Ta–Ta": 3.84, "Cu–Cu": 3.84}, "lowest_mixture_of_other_formulas": [{"formula": "TaRh3", "space_group": "Pm-3m", "share_of_atoms": 0.667, "formation_energy_eV_per_atom": -0.649, "structure_is_from": "the Materials Project"}, {"formula": "Rh", "share_of_atoms": 0.25}, {"formula": "Cu", "share_of_atoms": 0.083}], "energy_above_that_mixture_meV_per_atom": 27}, "structure": {"cell": {"a": 3.842, "c": 11.456}, "sites": [["Ta", "2g", 0, 0, 0.3276], ["Rh", "1c", 0.5, 0.5, 0], ["Rh", "2e", 0, 0.5, 0.5], ["Rh", "2h", 0.5, 0.5, 0.3325], ["Rh", "4i", 0, 0.5, 0.1641], ["Cu", "1a", 0, 0, 0]], "relaxed_in": "r²SCAN", "before_relaxation": {"source": "a calculated one from the Alexandria database", "space_group": "P4/mmm", "cell": {"a": 3.886, "c": 11.574}, "sites": [["Ta", "2g", 0, 0, 0.3276], ["Rh", "1c", 0.5, 0.5, 0], ["Rh", "2e", 0, 0.5, 0.5], ["Rh", "2h", 0.5, 0.5, 0.3328], ["Rh", "4i", 0, 0.5, 0.1648], ["Cu", "1a", 0, 0, 0]]}}, "notes_on_the_results": {"notes": ["No lower state came from starting with parallel or opposed spins."]}, "run_times": {"relaxation_and_ground_state": ["The learned potential PET-MAD, first guess at the structure, which DFT may not use (12 atoms): 9 s on 4 vCPUs (Intel Xeon).", "r²SCAN single point, 17 runs (12 atoms): from 7 s (200 k-points, light settings) to 59 s (243 k-points, spin-polarised, light settings) on 4 vCPUs (Intel Xeon), summing to 6.6 min.", "r²SCAN single point, 3 runs (24 atoms, spin-polarised, light settings): from 24 s (100 k-points) to 47 s (128 k-points) on 16 vCPUs (Intel Xeon), summing to 96 s.", "r²SCAN relaxation, 2 runs (12 atoms): 7 s (256 k-points, 5 steps) and 25 s (486 k-points, 4 steps) on 16 vCPUs.", "r²SCAN single point with band energies (12 atoms, 256 k-points, bands at 126 k-points): 12 s on 16 vCPUs (Intel Xeon).", "r²SCAN single point with density of states (12 atoms, 128 k-points, 1,024-point k-mesh for the density of states): 26 s on 4 vCPUs (Intel Xeon).", "r²SCAN+SOC single point with density of states (12 atoms, 128 k-points, 1,024-point k-mesh for the density of states): 45 s on 16 vCPUs (Intel Xeon).", "Together these used 78 vCPU-minutes."]}}